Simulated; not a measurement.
{"formula": "MnPd4Au3", "space_group": "I4/mmm", "property": "magnetocrystalline anisotropy and orbital moments", "method": {"name": "r²SCAN with spin–orbit coupling, in the projected form, by second variation, summed by tetrahedra", "program": "dft", "known_error": "On 20 ferromagnetic metals in our tests, given their measured structures and orders, it had the measured easy direction for 16 and the anisotropy constant within a factor of two for 10, but another order can reverse its sign. r²SCAN has no unique form for spins that can tilt. On 60 random magnets with small cells, in the DFT code but with smearing, older PAW data and coarser k-meshes, the spin–orbit part in its multicollinear form, which we trust less, differed from the projected form's by a median of 21%, and had the other sign for 6. In the projected form, second variation came within 10% of self-consistent runs for 56 of the 58 of those that had both."}, "notes": ["These values belong to the calculated collinear order, which may well not be the real one, and another order would have others.", "With so heavy an element, second variation can be a third off a self-consistent result.", "The anisotropy is for 0 K, and includes the dipolar energy. We haven't tested the orbital moments against measurements.", "An element's sites are numbered as they come in the structure.", "The remaining notes are on the crystal's structure and ground state.", "A non-collinear magnetic order, of which none was calculated, may be lower.", "r²SCAN can give a metal moments that are too large, or that the real one lacks, and can choose the wrong order."], "caution": "The crystal's structure or ground state is in some doubt; see the notes after the results.", "values": {"anisotropy_constant_MJ_per_m3": -0.22, "anisotropy_energy_meV_per_magnetic_atom": -0.17, "easy_plane_at_right_angles_to": "c", "direction_is_clear_of_the_k_point_error": true, "field_that_turns_it_out_of_the_plane_T": 1.2, "spin_magnetisation_T": 0.44, "orbital_moments_μB": {"spins along c": {"Mn": 0.012, "Pd": 0.007, "Au1": 0.016}, "spins along a": {"Mn": 0.016, "Pd": 0.005, "Au1": 0.018}}}, "structure": {"cell": {"a": 4.048, "c": 15.467}, "sites": [["Mn", "2a", 0, 0, 0], ["Pd", "8g", 0, 0.5, 0.1213], ["Au", "2b", 0, 0, 0.5], ["Au", "4e", 0, 0, 0.2511]], "relaxed_in": "r²SCAN", "starting_structure": "a calculated one from the Alexandria database"}, "ground_state": {"method": "r²SCAN", "program": "dft", "energy_above_hull_meV_per_atom": 6, "magnetic_order": "ferromagnetic", "kind_of_order_is_decided_in_this_method": false}, "notes_on_the_results": {"notes": ["Spin–orbit coupling is added to the collinear state by second variation. In r²SCAN the spin moments within atomic spheres are Mn 4.25, Pd 0.11, Au1 0.05 μB.", "The spins lie in the plane at right angles to c. Along c they cost 0.173 meV per magnetic atom more, so K = −0.218 MJ/m³, to within about 0.035 from the k-points and how they are summed.", "In meV per magnetic atom, the energy along a less that along c is made of −0.120 from spin–orbit coupling in second variation with smearing, −0.002 from removing the smearing and −0.050 from the dipolar fields between the atoms (without a sample's shape). Half the change in each element's spin–orbit energy is Mn −0.014, Pd +0.104, Au −0.212. That splits what two elements cause together equally between them, and would add up to the first part if second order were exact.", "Orbital moments are means over a site's atoms, projected on orthogonalised (Löwdin) atomic orbitals, in second variation, and positive where parallel to the atom's spin.", "As a magnet it has no easy axis, and so no magnetic hardness.", "The dipolar part is summed over the spin density of the run without spin–orbit coupling. It leaves out each atom's field on itself, taking an atom to be all the points that lie nearest to it. With touching spheres as the atoms, it would be −0.051 meV per magnetic atom, in place of −0.050.", "In its projected form, r²SCAN sees the spin density only along the direction that is being tested, so a tilt of the spins away from that direction has no exchange field.", "The finest k-mesh has 3,888 points. The directions' energies are summed on it by tetrahedra, which have no smearing but converge more slowly with the k-mesh. The density, the spin and orbital moments and the elements' shares have a Gaussian smearing of 0.1 eV. The PAW data and the cutoff, of 528 eV, are the defaults of the DFT code.", "The remaining notes are on the crystal's structure and ground state.", "The magnetic order is undecided, since the lowest states are too close to rank with confidence."]}, "run_times": {"this_property": ["r²SCAN single point (8 atoms, 486 k-points, spin-polarised): 32 s on 4 vCPUs (Intel Xeon).", "NumPy and SciPy, dipolar sum over the spin density: 6 s on 4 vCPUs (Intel Xeon).", "r²SCAN single point with force-theorem magnetic anisotropy, continued from the converged state (8 atoms, 486 k-points, 3,888-point k-mesh for the non-self-consistent bands, spin-polarised): 3.7 min on 4 vCPUs (Intel Xeon).", "Together these used 17 vCPU-minutes."]}}